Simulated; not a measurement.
{"formula": "CaEu2ReO6", "space_group": "P2_1/c", "property": "magnetic ground state among collinear orders", "method": {"name": "r²SCAN", "program": "dft", "known_error": "On compounds whose moments are Eu's in our tests, it told rightly whether a magnet has a net moment or is an antiferromagnet in 40 of 65, gave a net moment to 25 of the 51 antiferromagnets, and gave moments to all 6 that have no magnetic order. Its competing phases and elements may have used any of our builds. Put on one zero, their energies agreed within 0.13 meV per atom in nine of ten, but about one magnetic run in fifty ended in another state."}, "notes": ["The moments are spins alone, and a site's is that within a sphere whose radius is about 0.4 of its atom's shortest bond. That holds only a third to three quarters of a 4d or 5d ion's spin.", "The values with spin–orbit coupling rest on a further run, with no atom moved and the spins started along c. All the others leave it out.", "The polarisation is averaged over about 0.1 eV.", "r²SCAN can make the volume of a compound of divalent Eu 5% too small.", "The magnetic orders were compared without spin–orbit coupling, which is strong on Re, and can change which is lowest.", "r²SCAN can give a metal moments that are too large, or that the real one lacks, and can choose the wrong order."], "caution": "Some of these results are doubtful; see the notes after them.", "values": {"magnetic_order": "ferromagnetic", "kind_of_order_is_decided_in_this_method": true, "net_moment_μB_per_formula_unit": 15.0, "magnetisation_T": 1.3, "site_moments_μB": {"Eu": 6.43, "Re": 0.84}, "spin_polarisation_at_fermi_level_percent": 100, "whole_band_gap_of_the_insulating_spin_eV": 3.4, "with_spin_orbit": {"sizes_of_spin_moments_μB": {"Eu": 6.4, "Re": 0.82}, "net_spin_moment_μB_per_formula_unit": 14.9}, "without_it_on_the_same_k_points": {"sizes_of_spin_moments_μB": {"Eu": 6.43, "Re": 0.84}, "net_spin_moment_μB_per_formula_unit": 15.0}, "list_of_orders": [{"order": "parallel spins", "energy_meV_per_magnetic_atom": 0}, {"order": "spins opposed in all of the Re–Re pairs at 5.63 Å, none at 5.73 Å and none of the Eu–Re pairs at 3.29 Å", "energy_meV_per_magnetic_atom": 8.5}, {"order": "spins opposed in all of the Re–Re pairs at 5.63 Å, half at 5.73 Å and none of the Eu–Re pairs at 3.29 Å", "energy_meV_per_magnetic_atom": 12.1}, {"order": "Eu opposed to Re (spins opposed in none of the Re–Re pairs at 5.63 Å, none at 5.73 Å and all of the Eu–Re pairs at 3.29 Å)", "energy_meV_per_magnetic_atom": 69}]}, "structure": {"cell": {"a": 5.634, "b": 5.878, "c": 9.83, "beta": 124.56}, "sites": [["Ca", "2a", 0, 0, 0], ["Eu", "4e", 0.2683, 0.0583, 0.7507], ["Re", "2d", 0.5, 0, 0.5], ["O", "4e", 0.1652, 0.0401, 0.2713], ["O", "4e", 0.2736, 0.6822, 0.0528], ["O", "4e", 0.3851, 0.2213, 0.0612]], "relaxed_in": "r²SCAN", "starting_structure": "a calculated one from the Open Quantum Materials Database"}, "ground_state": {"method": "r²SCAN", "program": "dft", "energy_above_hull_meV_per_atom": 0}, "notes_on_the_results": {"notes": ["By their coarse meshes of k-points, the list's energies can be several meV off.", "This is the lowest state found from ten collinear starts. The list's distances and energies, per Eu or Re atom, are from rougher runs with fewer k-points, on the structure relaxed from parallel spins. With the two compared states relaxed and with the full k-points, the best other state lies 7.8 meV per Eu or Re atom higher. The list leaves out further states, from +16.2 up.", "It is a half-metal, with its gap in the minority spin. r²SCAN puts europium's filled 4f states too high, which often closes a gap, and then makes its magnetic order and spin polarisation unreliable. In that functional the crystal's electrons nearly fill whole bands, so the real one may well be a semiconductor.", "Spin–orbit coupling takes the ground state's density of states at the Fermi level from 0.60 to 0.82 per eV per atom. So large a change may come from a sharp peak, and is then unreliable."]}}